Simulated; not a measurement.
{"formula": "SrPd2Ga5", "space_group": "Immm", "property": "optical response and colour of a metal", "method": {"name": "r²SCAN", "program": "dft", "known_error": "In our tests on 21 metals, its reflectance near 633 nm missed the measured one by 4 percentage points in the median, but by 19 to 28 in copper, TiN and AuAl₂, and in an earlier test by 38 in VN."}, "notes": ["The spectrum is that of independent particles, without local fields or spin–orbit coupling. The free electrons' damping isn't calculated, but taken as 0.1 eV. The transitions between bands are smeared by 0.1 eV, and their lifetimes, which would smooth peaks and dips, are left out.", "A reflectance is a flat surface's at normal incidence, and the colour is that of its mirror reflection in daylight. They and ε are means over polarisations. The film is free-standing and has that mean ε, and the sunlight is AM1.5G. The sphere is far smaller than the wavelength, and a value for a range is a mean over photon energy.", "The lowest plasmon is taken as the first energy at which ε₁ rises through zero with an ε₂ under 2, or under 5 if that zero is sharp. The strongest peak of energy loss can lie far higher. Over 8 eV ε₁ often grazes zero, so the plasmon can be many eV wide, and another zero could have counted. Its energy hasn't been tested against measurement."], "values": {"unscreened_plasma_energy_of_free_electrons_eV": 5.2, "least_unscreened_plasma_energy_over_polarisations_eV": 4.46, "polarisation_of_plasmon_and_onset": "along a", "lowest_plasmon_eV": 13.52, "interband_onset_eV": null, "reflectance_percent": {"450 nm": 64, "550 nm": 69, "633 nm": 68, "650 nm": 68}, "permittivity_at_633_nm": {"ε1": -13, "ε2": 24}, "interband_ε2": {"0.5 eV": 51, "0.75 eV": 46, "1 eV": 44, "1.25 eV": 41, "1.5 eV": 36, "2 eV": 23, "3 eV": 8.2, "5 eV": 6.2}, "plasmonic_quality_−ε1/ε2_at_633_nm": 0.56, "colour_CIELAB": {"L*": 86, "a*": -2, "b*": 4, "C*": 4}, "sunlight_absorbed_by_an_opaque_piece_percent": 32, "daylight_through_a_10_nm_film_percent": 21, "width_of_hyperbolic_range_eV": 0.0, "absorption_of_a_small_sphere_in_water_um2_per_um3": {"400 to 700 nm": 18, "700 to 1350 nm": 3.7}, "mean_interband_ε2_from_800_to_2500_nm": 43}, "structure": {"cell": {"a": 4.122, "b": 7.212, "c": 10.105}, "sites": [["Sr", "2a", 0, 0, 0], ["Pd", "4j", 0.5, 0, 0.2617], ["Ga", "2d", 0.5, 0, 0.5], ["Ga", "8l", 0, 0.1911, 0.354]], "relaxed_in": "r²SCAN", "starting_structure": "a calculated one from the Alexandria database"}, "ground_state": {"method": "r²SCAN", "program": "dft", "energy_above_hull_meV_per_atom": 37, "magnetic_order": "none"}, "notes_on_the_results": {"notes": ["The free electrons' plasma energy is 5.20 eV (5.7 along a, 4.5 along b and 5.3 along c). The plasmon is given for light polarised along a, where the crystal conducts best. With the transitions between bands, the lowest plasmon lies at 13.52 eV, where that polarisation's ε₁ rises through zero and ε₂, with the free electrons' part, is 0.56.", "For light polarised along a, the ε₂ of the transitions between bands is already over 1 at 0.3 eV, the lowest energy that is looked at, so no onset is given. A clear window, in which it stays under 1 just above the plasmon, is looked for only where the plasmon lies under 5 eV.", "At 633 nm, depending on the polarisation, it reflects 71% along a, 64% along b and 70% along c, a contrast of 6 points by the unrounded values.", "The absorption of a small sphere of it in water has no strong, clear peak between 0.5 and 5 eV, but rises to 83 μm² per μm³ by 5 eV. The sphere's plasmon needs ε₁ near −3.5 and a small ε₂."]}, "run_times": {"this_property": ["r²SCAN single point with independent-particle optics (8 atoms, 432 k-points, 216-point k-mesh for the optics, 117 bands, k·p interpolation between the k-points): 95 s on 4 vCPUs (AMD EPYC)."]}}